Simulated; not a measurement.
{"formula": "Cs2TiSb2", "space_group": "Ibam", "property": "electric field gradients and quadrupole couplings", "method": {"name": "r²SCAN+rVV10", "program": "dft", "known_error": "In our tests on 74 crystals, 83 quadrupole couplings of various elements lay typically 10% from the measured ones, and within 25% four times in five, though small ones can be far off."}, "notes": ["The gradients are for atoms at rest. Vzz is the tensor's principal value of largest size. A coupling is the size of eQVzz/h, for the isotope's tabulated quadrupole moment Q (Stone, IAEA, INDC(NDS)-0833, 2021).", "Spin–orbit coupling is left out, which can move the gradients at and beside Sb. In our tests it moved some heavy elements' by next to nothing, and Bi's in Bi₂Se₃ by over half."], "caution": "The crystal's structure or ground state is in some doubt; see the notes after the results.", "values": {"sites": {"Cs": {"Vzz_1e21_V_per_m2": -3.88, "asymmetry": 0.54, "isotope": "133Cs", "quadrupole_coupling_size_MHz": 0.322, "highest_NQR_line_MHz": 0.067}, "Ti": {"Vzz_1e21_V_per_m2": -3.23, "asymmetry": 0.23, "isotope": "49Ti", "quadrupole_coupling_size_MHz": 19.3, "highest_NQR_line_MHz": 4.11}, "Sb": {"Vzz_1e21_V_per_m2": 14.2, "asymmetry": 0.31, "Vzz_axis": "at 89° to its shortest bond (to Ti)", "isotope": "121Sb", "quadrupole_coupling_size_MHz": 187, "highest_NQR_line_MHz": 55.0}}}, "structure": {"cell": {"a": 8.076, "b": 15.358, "c": 7.048}, "sites": [["Cs", "8j", 0.1522, 0.3492, 0], ["Ti", "4a", 0, 0, 0.25], ["Sb", "8j", 0.1717, 0.0962, 0]], "relaxed_in": "r²SCAN+rVV10", "starting_structure": "a guess, made by putting other elements into a known structure and scaling its cell"}, "ground_state": {"method": "r²SCAN+rVV10", "program": "dft", "energy_above_hull_meV_per_atom": 1, "magnetic_order": "none"}, "notes_on_the_results": {"notes": ["By Löwdin's projections, Sb's p orbital along the axis of Vzz holds 1.29 electrons, and the two across it 1.31 each on average. These counts move charge from anions to cations, so they compare only between sites with like neighbours, and to about 0.03 electron. In our tests an imbalance of under 0.2 electron followed the gradient poorly.", "The remaining notes are on the crystal's structure and ground state.", "In r²SCAN+rVV10, a gap as narrow as this crystal's is often half the real one, or less."]}, "run_times": {"this_property": ["r²SCAN+rVV10 single point with electric field gradients (10 atoms, 96 k-points): 82 s on 4 vCPUs (Intel Xeon).", "r²SCAN+rVV10 single point (10 atoms, 96 k-points): 86 s on 4 vCPUs (Intel Xeon).", "Together these used 11 vCPU-minutes."]}}